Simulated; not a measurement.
{"formula": "V5Ge3", "space_group": "I4/mcm", "property": "relaxed structure and ground state", "method": {"name": "PBEsol", "program": "dft", "in_general": "The crystal is relaxed with density functional theory in a plane-wave PAW code, using PBEsol, a GGA functional, with spin. DFT starts from a learned potential's guess (PET-MAD or PET-OMat) where that lies near the starting structure, and from the starting structure too where the guess goes far. A few collinear magnetic orders are tried wherever a moment survives, and the relaxation keeps the starting symmetry unless such an order lowers it. All this is at 0 K, for perfectly ordered crystals, without zero-point energy, spin–orbit coupling, a Hubbard U or long-range dispersion forces."}, "values": {"volume_Å3_per_atom": 13.38, "density_g_per_cm3": 7.33, "formation_energy_eV_per_atom": -0.436, "band_gap_eV": 0.0, "magnetic_order": "none"}, "structure": {"cell": {"a": 9.467, "c": 4.778}, "sites": [["V", "4b", 0, 0.5, 0.25], ["V", "16k", 0.0754, 0.2285, 0], ["Ge", "4a", 0, 0, 0.25], ["Ge", "8h", 0.166, 0.666, 0]], "relaxed_in": "PBEsol", "starting_structure": "a calculated one from the Materials Project", "before_relaxation": {"space_group": "I4/mcm", "cell": {"a": 9.576, "c": 4.853}, "sites": [["V", "4b", 0, 0.5, 0.25], ["V", "16k", 0.0749, 0.2286, 0], ["Ge", "4a", 0, 0, 0.25], ["Ge", "8h", 0.1664, 0.6664, 0]]}}, "notes_on_the_results": {"notes": ["Relaxed V₅Ge₃: space group I4/mcm, 16 atoms in the primitive cell, 13.38 Å³ per atom, 7.33 g/cm³", "Neighbours: V1 has 10 V (2 at 2.39 and 8 at 2.92 Å) and 4 Ge at 2.52 Å. V2 has 6 Ge at 2.49 to 2.73 Å and 9 V at 2.62 to 3.22 Å. Ge1 has 2 Ge at 2.39 Å and 8 V at 2.57 Å. Ge2 has 10 V (2 at 2.49, 4 at 2.52 and 4 at 2.73 Å).", "Formation energy: −0.436 eV per atom, from bcc V (space group Im-3m) and Ge (space group Fd-3m).", "Magnetism: no moments. No lower state came from starting with parallel or opposed spins.", "Band gap (PBEsol): none, so it is a metal. The density of states at the Fermi level, averaged over about 0.1 eV, is 0.59 per eV per atom."]}, "run_times": {"this_calculation": ["PBEsol single point, 16 runs: from 9 s (16 atoms, 45 k-points, spin-polarised) to 68 s (32 atoms, 80 k-points, spin-polarised, light settings) on 4 vCPUs (AMD EPYC), summing to 7.1 min.", "PBEsol relaxation (16 atoms, 160 k-points, 5 steps): 22 s on 4 vCPUs (AMD EPYC).", "PBEsol single point with band energies (16 atoms, 256 k-points, bands at 129 k-points): 22 s on 16 vCPUs (AMD EPYC).", "Together these used 36 vCPU-minutes."]}}